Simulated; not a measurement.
{"step": "CH3Cl* → CH3* + Cl*", "face": "Mo(321)", "about": "Part of a network of reactions for the thermal atomic layer deposition of Mo on itself. The slab was cut from the crystal at rev-vdW-DF2's lattice (a = 3.149 Å), and is 8.2 Å thick, with its lowest 45% of atoms held. It has narrow (110) terraces, between close-packed steps. In rev-vdW-DF2's tests of this slab with Cl, CO and an adatom, a finer k-mesh than the energies' moved an energy of adsorption by up to 0.02 eV (0.9%), a wider cell (where the site was the same) by 0.010 eV (0.5%), and more held layers by 0.007 eV (0.4%), where the percentages are of those energies' mean size.", "method": "Plane-wave PAW DFT in our DFT code. rev-vdW-DF2 made the structures and vibrations, from starts that learned potentials proposed, and r²SCAN+rVV10, optB88-vdW and RPBE are single points on those structures. optB88-vdW is close kin to rev-vdW-DF2, so their agreement shows little, and RPBE has no dispersion, so it binds large fragments too weakly. A star marks what is adsorbed. Each fragment is alone in its cell on a clean face, where a film that grows is crowded and rough. Energies are electronic, with no zero-point energy unless they say so. The slab is Mo66, with its lowest 30 atoms held, in a cell of 1.11 nm² by 25 Å, with a dipole correction. Its k-mesh is 2×2 shifted for structures and 3×3 for energies, which are extrapolated from a Gaussian smearing of 0.2 eV. Each energy had a search for lower electronic states. rev-vdW-DF2's also tested for a magnet, and the other methods have spin only where it found one. Wavenumbers are with the slab held still, so by the reduced mass the stretch of a bond to one of its atoms is too low, by up to about half where that atom is much the lighter. Reactants and products are each at their lowest found, and apart, from runs that aren't among those timed here. Free molecules and solids were relaxed in rev-vdW-DF2 too, in cells and meshes of their own, and each method has one cutoff for them and the slab. Atoms count as bonded within 1.22 times the sum of their covalent radii plus 0.1 Å, and hollows of different stacking aren't told apart.", "search": "The learned potential PET-MAD began 18 scans and 40 guesses with the bonds half made, and refined the lowest, which it also tried at 24 other places. Another learned potential climbed from 32 copies of the lowest tops. DFT tried 3 of the lowest paths, and a lower one may exist. Moves between sites and conformers are taken to be faster than the step. One calculator jumped between all these structures, which is the likely cause of any warning on its trajectory's energy.", "known_errors": ["Against 15 barriers of small molecules on Ru, Rh, Ir and NiAl, derived from measurements (three are those of functionals that match molecular beams, one of them RPBE), the mean absolute error was 0.41 eV (46% of the mean size) in rev-vdW-DF2, 0.50 (55%) in r²SCAN+rVV10, 0.35 (39%) in optB88-vdW and 0.16 (18%) in RPBE. On average rev-vdW-DF2 put the 7 from the gas 0.56 eV (77%) too low, the 5 splittings on the surface 0.29 eV (31%) too low and the 3 recombinations 0.28 eV (22%) too high. In rev-vdW-DF2, 29 differences between them of over 0.2 eV (0.87 on average) were 58% off, and 86% had the right sign. So rev-vdW-DF2 missed our pass mark (0.2 eV and 25%, with differences under 50% off and 85% right in sign). RPBE met it. Trends between faces are barely tested. No measured case had a halogen, a precursor or a large ligand, or was on Mo or a silicide.", "A random 162 steps were searched again on PET-MAD alone, about three times as hard and from another seed. In rev-vdW-DF2 its top was over 0.1 eV lower (about 14% of a typical barrier) in 24, and that much higher in 11. Only 10 of the lower ones were converged saddles that lead to the products, and those were at most 0.5 eV lower.", "As a test of the program alone, VASP made r²SCAN+rVV10 single points on the same structures for 1099 steps of smaller fragments without spin. Its barriers differed from our DFT code's by a mean 0.004 eV (0.6% of their mean size), and by at most 0.03."], "outcome": "The top is a saddle that was converged on DFT's forces, with a negative curvature along its mode. DFT relaxations from its two sides gave the structures before and after it. Those could stop at 0.05 eV/Å, so either may be a shelf and no true minimum.", "top_above_the_reactants_eV": {"rev-vdW-DF2": 0.18, "r²SCAN+rVV10": 0.23, "optB88-vdW": 0.15, "RPBE": 0.27, "range": "0.12 eV, 58% of their mean size (0.08 eV without RPBE)"}, "top_above_the_free_molecule_eV": {"rev-vdW-DF2": -0.7, "r²SCAN+rVV10": -0.79, "optB88-vdW": -0.74, "RPBE": 0.01, "range": "0.80 eV, 143% of their mean size (0.09 eV without RPBE)", "signs": "too near zero to tell"}, "reaction_energy_eV": {"rev-vdW-DF2": -2.74, "r²SCAN+rVV10": -3.02, "optB88-vdW": -2.75, "RPBE": -2.73, "range": "0.29 eV, 10% of their mean size (0.28 eV without RPBE)", "signs": "agree"}, "rates": {"about": "By transition-state theory, at kT/h over the highest in free energy of the top and the two sides, with no tunnelling, diffusion or count of equivalent paths. Where two fragments meet, a constant is per site, and is to be multiplied by both coverages. The adsorbate's atoms vibrate harmonically on a rigid slab, with imaginary modes and those under 50 cm⁻¹ raised to that, which understates the entropy of what is loosely bound.", "°C": [200, 300, 400], "forward": {"rev-vdW-DF2_zero_point_change_to_the_top_eV": -0.08, "rev-vdW-DF2_prefactor_over_the_top_at_300_°C_per_s": "4.7e+12", "log10_rate_constant_per_s": {"rev-vdW-DF2": [11.5, 11.7, 11.9], "r²SCAN+rVV10": [10.9, 11.3, 11.5], "optB88-vdW": [11.8, 12.0, 12.2], "RPBE": [10.6, 11.0, 11.3], "range": [1.2, 1.0, 0.9], "range_without_RPBE": [0.9, 0.7, 0.7]}}, "backward": {"rev-vdW-DF2_zero_point_change_to_the_top_eV": 0.01, "rev-vdW-DF2_prefactor_over_the_top_at_300_°C_per_s": "2.2e+13", "log10_rate_constant_per_s": {"rev-vdW-DF2": [-18.0, -12.5, -8.6], "r²SCAN+rVV10": [-21.5, -15.3, -11.0], "optB88-vdW": [-17.7, -12.2, -8.4], "RPBE": [-18.6, -13.0, -9.1], "range": [3.8, 3.1, 2.6], "range_without_RPBE": [3.8, 3.1, 2.6]}}, "from_the_gas": {"about": "Of an ideal gas that is trapped at every collision, and then either leaves or takes this step, on 15 sites a nm².", "collisions_per_site_and_s_at_10_Pa": [11000.0, 10000.0, 9500.0], "log10_chance_per_collision": {"rev-vdW-DF2": [0.0, 0.0, 0.0], "r²SCAN+rVV10": [0.0, 0.0, 0.0], "optB88-vdW": [0.0, 0.0, 0.0], "RPBE": [-2.5, -2.3, -2.2], "range": [2.5, 2.3, 2.2], "range_without_RPBE": [0.0, 0.0, 0.0]}}}, "in_rev-vdW-DF2": {"apart": {"CH3Cl*": "Cl to 2 Mo", "CH3*": "C to 2 Mo", "Cl*": "Cl to 2 Mo"}, "along_the_path": {"before": {"eV_against_the_top_on_the_structures_mesh": -0.17, "parting_C1–Cl5_Å": 1.88, "bonded": "Cl to 2 Mo"}, "top": {"eV_against_the_top_on_the_structures_mesh": 0.0, "parting_C1–Cl5_Å": 2.26, "bonded": "Cl to 2 Mo"}, "after": {"eV_against_the_top_on_the_structures_mesh": -2.64, "parting_C1–Cl5_Å": 4.33, "bonded": "C to 3 Mo; Cl to 2 Mo"}}, "at_the_top": {"bonds_to_the_slab_Å": {"Cl5–Mo(s)": [2.49, 2.51]}, "own_bonds_Å": {"C1–H2": 1.09, "C1–H3": 1.09, "C1–H4": 1.09}, "bader_charge_e": -0.37, "bader_charges_e": {"C1": -0.06, "H2": 0.05, "H3": 0.06, "H4": 0.05, "Cl5": -0.47}, "work_function_eV": {"clean": 4.45, "with_it": 4.2}, "d_band_centre_of_the_bonded_atoms_when_clean_eV": -0.15, "largest_move_of_a_slab_atom_Å": 0.08, "wavenumbers_cm-1": "263i 63 73 121 136 155 221 623 724 963 1337 1350 2950 3134 3142", "structure_Å": "C1 0.00 0.00 2.33; H2 -0.60 0.76 1.85; H3 0.22 0.12 3.40; H4 0.74 -0.52 1.72; Cl5 -1.55 -1.62 2.06; Mo(s) -2.96 -1.03 0.07; Mo(s) -0.91 -2.95 0.06"}}, "notes": ["No barrier was sought between the gas and its adsorbed state."], "run_times": ["a search for a fragment's poses with the learned potential PET-MAD (71 atoms): 183 s on 16 vCPUs (Intel Xeon).", "a search for a step's saddles with the learned potential PET-MAD (71 atoms): 597 s on 16 vCPUs (Intel Xeon).", "rev-vdW-DF2 search for a saddle and its ends in our DFT code, with the learned potential PET-MAD choosing the steps (71 atoms): 1,669 s on 16 vCPUs (Intel Xeon).", "rev-vdW-DF2 relaxation of a slab in our DFT code (66 atoms): 29 s on 16 vCPUs (AMD EPYC).", "rev-vdW-DF2 single point on a slab in our DFT code, with a search for lower electronic states, 3 runs (66 to 71 atoms): 16 to 361 s each on 16 vCPUs (AMD EPYC).", "r²SCAN+rVV10 single point on a slab in our DFT code, with a search for lower electronic states, 2 runs (66 to 71 atoms): 117 to 472 s each on 16 vCPUs (AMD EPYC, Intel Xeon).", "optB88-vdW single point on a slab in our DFT code, with a search for lower electronic states, 2 runs (66 to 71 atoms): 36 to 293 s each on 16 vCPUs (AMD EPYC, Intel Xeon).", "RPBE single point on a slab in our DFT code, with a search for lower electronic states, 2 runs (66 to 71 atoms): 34 to 59 s each on 16 vCPUs (AMD EPYC, Intel Xeon).", "searches for saddles and their ends with a learned potential, and not DFT (71 atoms): 23 s on one shared H100.", "rev-vdW-DF2 force constants of an adsorbate by finite differences in our DFT code (71 atoms): 486 s on 16 vCPUs (AMD EPYC)."]}